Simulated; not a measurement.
{"formula": "MoO2", "space_group": "P4_2/mnm", "property": "the formation energy and the cohesive energy", "method": {"name": "the RPA on formation and cohesion, starting from the crystal as relaxed in r²SCAN+U (U = 2.7 eV on Mo)", "program": "VASP 6.6.1", "as_run": ["VASP calculated the energy by the RPA, with exact exchange, on r²SCAN's orbitals, for the structure that r²SCAN+U relaxed, and moved no atom."], "by_quantity": ["formation energy: RPA; from bcc Mo and O₂ molecules", "cohesive energy: RPA"], "in_general": "Exact exchange plus correlation in the random-phase approximation (RPA), on r²SCAN's orbitals, for the relaxed crystal, its elements and most free atoms, without vibrations. It takes metals and magnets. In our tests it missed 41 measured formation enthalpies by 0.05 eV per atom on average, and r²SCAN by 0.07. Twelve light insulators' cohesive energies were 0.1 to 0.4 eV per atom below the measurements in Goldzak et al. (2022). VASP gives the exchange and correlation energies. In a second check, our DFT code repeats them for the crystal and most elements, but no free atom. Our own scripts combine and extrapolate runs with several cutoffs, k-meshes, boxes and frozen cores.", "caveats": ["In our tests on six magnetic compounds with O, S or F and no f element, VASP's RPA missed the measured formation enthalpies by 0.05 eV per atom on average (r²SCAN by 0.08), and bound NiO 0.12 too weakly.", "The error is judged from the changes with the k-mesh and from tests against a second program. The cohesive energy's error also has an allowance for the free atoms, which is largest, and partly a guess, for an open d shell. Both errors leave out the RPA's own error.", "The RPA's orbitals, r²SCAN's and not PBEsol's, were chosen here partly because they matched measured energies and volumes slightly better, in tests that may have included this crystal."]}, "notes": ["VASP calculated the energy by the RPA, with exact exchange, on r²SCAN's orbitals, for the structure that r²SCAN+U relaxed, and moved no atom.", "In our tests on six magnetic compounds with O, S or F and no f element, VASP's RPA missed the measured formation enthalpies by 0.05 eV per atom on average (r²SCAN by 0.08), and bound NiO 0.12 too weakly. Our DFT code's RPA bound NiO and MnO 0.03 and 0.09 more weakly than VASP's did, so a formation energy's error allows 0.03 eV for each μB.", "The error is judged from the changes with the k-mesh and from tests against a second program. The cohesive energy's error also has an allowance for the free atoms, which is largest, and partly a guess, for an open d shell. Both errors leave out the RPA's own error. The calculations went as far as 36 k-points for MoO₂, with reduced cutoffs on the finest mesh."], "structure": {"cell": {"a": 4.655, "c": 3.201}, "sites": [["Mo", "2a", 0, 0, 0], ["O", "4f", 0.3033, 0.3033, 0]], "relaxed_in": "r²SCAN+U (U = 2.7 eV on Mo)", "starting_structure": "a calculated one from the Materials Project"}, "values": {"formation_energy_by_the_RPA_in_eV_per_atom": "-1.81 (from bcc Mo and O₂ molecules)", "cohesive_energy_by_the_RPA_in_eV_per_atom": 5.56}, "notes_on_the_results": {"notes": ["Formation energy by the RPA: −1.81 ± 0.04 eV per atom, from bcc Mo (space group Im-3m) and O₂ molecules, whose energies were found beforehand. Solid Mo is as r²SCAN+rVV10 relaxed it.", "r²SCAN+U itself gives a formation energy of −2.053 eV per atom, from Mo's fitted energy and O₂'s fitted energy.", "Cohesive energy by the RPA: 5.56 ± 0.06 eV per atom, from free atoms, without zero-point motion. For comparison, it gives 6.34 for bcc Mo and 2.46 for O₂ molecules, in eV per atom.", "On the same structure as the RPA, exact exchange alone gives 2.0 eV per atom.", "MoO₂ was run with spin, in the magnetic order that it was relaxed in, and r²SCAN's orbitals give it up to 1.6 μB on an atom."], "on_the_method": {"uncertainty_of_the_calculation": {"formation energy": "0.04 eV per atom", "cohesive energy": "0.06 eV per atom"}}}, "run_times": {"this_calculation": ["Choice of k-meshes: 1 s on 4 vCPUs (AMD EPYC).", "VASP, r²SCAN ground state, 2 runs (12 atoms, spin-polarised): 58 s (2×2×2 k-mesh) and 53 min (12×12×12 k-mesh) on 16 vCPUs (AMD EPYC).", "VASP, RPA@r²SCAN total energy with its ground state (12 atoms, 2×2×2 k-mesh, 540 eV cutoff, all bands, 360 eV response cutoff, spin-polarised): 3.1 h on 32 vCPUs (AMD EPYC).", "VASP, RPA@r²SCAN total energy at reduced cutoffs with its ground state (12 atoms, 2×2×2 k-mesh, 400 eV cutoff, bands to 220 eV, 150 eV response cutoff, spin-polarised): 11 min on 16 vCPUs (AMD EPYC).", "VASP, RPA@r²SCAN total energy at reduced cutoffs with its ground state, 2 runs (12 atoms, 400 eV cutoff, bands to 220 eV, 150 eV response cutoff, spin-polarised): 21 min (16 k-points) and 41 min (36 k-points) on 32 vCPUs.", "Together these used 149 vCPU-hours."]}}